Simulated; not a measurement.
{"formula": "Ti6PdSb2", "space_group": "P-62m", "property": "orbital make-up of the electronic states", "method": {"name": "r²SCAN, with Löwdin's projections of the states", "program": "our DFT code", "known_error": "In our tests on 61 crystals, our DFT code and VASP agreed within 0.05 eV on a centre and 1 point on a share nine times in ten, but another choice of orbitals often changes a share by 10 to 60% of itself, and typically moves a centre by 0.1 eV, or by 0.3 for an early metal's d and 0.7 for a metal's p."}, "notes": ["Our DFT code projects the states on free atoms' orbitals, made orthogonal by Löwdin's method, and our own script averages over energy, so counts and shares are approximate.", "A shell's centre is the mean energy of the middle 80% of its filled states, over all its element's atoms, and its marks are the means around their 10% and 90% points. Its count includes its share of the bonds, so a formally empty shell has one too.", "Energies are from the Fermi level, and states are counted down to −12 eV, or −17 for Ti 3d, Sb 5s and Sb 5p. A shell may have gaps between its marks, so its centre is a mean and needn't be a level. Weight in a distant band can pull a mark far out, and the centre too.", "Densities of states are of both spins, and are converged to about 5%, except beside narrow peaks and in dips. Those at the Fermi level are averaged over about 0.1 eV, so beside a steep edge they take in its tail.", "The rest of the states lies in shells that aren't named, such as most elements' outer s, or in no orbital, as between the atoms. Most metals' empty p shells aren't projected on, so their neighbours' counts and shares take in part of that weight.", "These states are calculated without spin–orbit coupling, which would split Sb 5p."], "structure": {"cell": {"a": 7.352, "c": 3.466}, "sites": [["Ti", "3f", 0.4017, 0, 0], ["Ti", "3g", 0.7477, 0, 0.5], ["Pd", "1a", 0, 0, 0], ["Sb", "2d", "1/3", "2/3", 0.5]], "relaxed_in": "r²SCAN", "starting_structure": "a calculated one from the Open Quantum Materials Database"}, "values": {"filled_shells": {"Ti 3d": {"electrons_per_atom": 3.0, "centre_eV": -1.44, "lower_mark_eV": -4.4, "upper_mark_eV": -0.3}, "Pd 4d": {"electrons_per_atom": 9.0, "centre_eV": -4.43, "lower_mark_eV": -5.0, "upper_mark_eV": -3.7}, "Sb 5s": {"electrons_per_atom": 1.5, "centre_eV": -10.48, "lower_mark_eV": -11.4, "upper_mark_eV": -7.4}, "Sb 5p": {"electrons_per_atom": 3.8, "centre_eV": -3.9, "lower_mark_eV": -5.6, "upper_mark_eV": -1.8}}, "states_at_the_fermi_level_per_eV_per_atom": 0.78, "mean_states_per_eV_per_atom_in_ranges_from_the_fermi_level": {"−1.5 to 0 eV": 1.11, "−0.3 to 0 eV": 0.77, "0 to 0.3 eV": 0.79, "0 to 1.5 eV": 1.07}, "shares_at_the_fermi_level_percent": {"Ti 3d": 89, "Pd 4d": 2, "Sb 5p": 1, "the rest": 7}, "states_at_the_fermi_level_per_eV_per_atom_of_its_element": {"Ti 3d": 1.04, "Pd 4d": 0.15, "Sb 5s": 0.004, "Sb 5p": 0.043}}, "ground_state": {"method": "r²SCAN", "program": "our DFT code", "energy_above_hull_meV_per_atom": 45, "magnetic_order": "none"}, "notes_on_the_results": {"notes": ["Within 1.5 eV of the Fermi level the density of states, per eV and atom and averaged over about 0.1 eV, is highest (1.77) at +1.15 eV. Within 1.5 eV of the Fermi level it is lowest (0.62) at the lower end of that range."]}, "run_times": {"this_property": ["Our DFT code, r²SCAN single point with density of states (9 atoms, 360 k-points, 2,299-point k-mesh for the density of states): 25 s on 16 vCPUs (AMD EPYC)."]}}